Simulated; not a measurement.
{"formula": "YSi3N5", "space_group": "P2_12_12_1", "property": "point defect", "of": {"defect": "Ho on Y's site"}, "method": {"name": "HSE06 supercell at one k-point, with the atoms held where r²SCAN left them after a search in PBEsol, and corrected for its size, with the 4f electrons of Ho held in the core, as many as Ho³⁺ has", "program": "VASP 6.6.1, with our DFT code for the band gap and the permittivities, and pydefect 0.10.1 for the correction", "known_error": "This sort of defect wasn't checked systematically, but donors' levels deeper than 0.1 eV were 0.3 eV from measured ones on average, and anion vacancies' 0.5 eV; any level at which the 4f shell of Ho gains or loses an electron is missing, and so is any charge that needs one."}, "notes": ["Charges from +2 to −2 were calculated, in a supercell of 72 atoms whose images lie 9.1 Å apart. There, at one mean-value k-point, away from Γ, VASP relaxed 18 defect structures with PBEsol, and then, with r²SCAN, the best at each charge that the defect held. A relaxation stops, often at its first step in the second functional, once it is predicted to gain under 4 meV more in the first or 8 meV in the second, and that gain is counted. One that runs out of steps may have up to 50 meV left. The size correction (after Kumagai and Oba) uses a static permittivity of 12.4 to 17.3 by axis.", "The 4f electrons of Ho are held in the core, so any band edge, level or trapping that they would bring is left out.", "An electron that might trap itself beside it wasn't sought. Only the nearest neighbours are listed, so longer bonds may be left out.", "The remaining notes are on the crystal's structure and ground state.", "The gap in r²SCAN is typically 20 to 30% too narrow, by our tests."], "caution": "Some of these results are doubtful; see the notes after them.", "structure": {"cell": {"a": 4.715, "b": 7.74, "c": 11.158}, "sites": [["Y", "4a", 0.0034, 0.0536, 0.3201], ["Si", "4a", 0.0039, 0.7914, 0.5824], ["Si", "4a", 0.0318, 0.6626, 0.8354], ["Si", "4a", 0.0412, 0.9634, 0.0399], ["N", "4a", 0.0782, 0.8431, 0.9163], ["N", "4a", 0.1812, 0.8819, 0.1693], ["N", "4a", 0.183, 0.7045, 0.6994], ["N", "4a", 0.2048, 0.4782, 0.9002], ["N", "4a", 0.2275, 0.1452, 0.9839]], "relaxed_in": "r²SCAN", "starting_structure": "a guess, made by putting other elements into another crystal's structure, and relaxing or resizing it with learned potentials"}, "values": {"host_band_gap_eV": 5.14, "stable_charges": null, "transition_levels": [{"charges": "+1/0", "above_valence_band_eV": null, "below_conduction_band_eV": null}, {"charges": "0/-2", "above_valence_band_eV": null, "below_conduction_band_eV": null}]}, "ground_state": {"method": "r²SCAN", "program": "our DFT code", "energy_above_hull_meV_per_atom": 31, "magnetic_order": "none"}, "notes_on_the_results": {"notes": ["VASP then ran HSE06 on four of the defect's structures and on the perfect cell, with the atoms held. Those are the states that were stable in r²SCAN or might become so, and the hybrid hasn't tested any other charge. The valence-band top is the perfect cell's highest level, moved by r²SCAN's step from its k-point to the true top, and the gap of 5.1 eV is HSE06's by our DFT code.", "The study in r²SCAN has these doubts. At a charge of −2, but for the move of the conduction-band bottom to HSE06's, electrons are bound hardly more deeply than in the perfect crystal, if at all, and may lie on the host. So that charge isn't counted. A hole traps itself beside it by 0.59 eV, and in the perfect crystal by 0.58 eV, so the defect hardly binds it, and the energy and levels at a charge of +1 aren't counted. Whether a charge more negative than 0 is stable isn't known, since that turns on an energy that this method can't give. The hybrid ran only on its structures, so a level beside a charge of +1 and −2 isn't settled here either.", "As the Fermi level rises through the gap, the defect's charge seems to go from +1 to 0, then −2. (+1/0) isn't settled, and came out 0.38 eV above the valence-band top and 4.77 eV below the conduction-band bottom. (0/−2) isn't settled, and came out 4.36 eV above the valence-band top and 0.78 eV below the conduction-band bottom. It takes more than one electron at once (negative U), and there the charge −1 lies 0.46 eV higher.", "Counting from the valence-band top, the study from r²SCAN's energies, in the same gap, has (+1/0) at 0.59 eV; (0/−2) at 4.43 eV. That study's energy at a charge of +1 isn't plain r²SCAN's, whose self-interaction tends to spread a carrier. The trapped hole's energy is taken from its orbital, as calculated in the same structure without that carrier. Not all of that study's levels are settled.", "At a charge of 0, it has 6 N at 2.28 to 2.72 Å, where Y had 6 N at 2.30 to 2.74 Å. At a charge of +1, with one unpaired electron and 62% of the atoms' spin on one N, it has 5 N at 2.27 to 2.74 Å, where Y had 6 N at 2.30 to 2.74 Å (of which 1 N is now 3.25 Å away), and lies 0.3 Å off the site. At a charge of −2, it has 7 N at 2.38 to 2.91 Å, where Y had 7 N at 2.30 to 2.84 Å, and 2 N atoms have moved 0.7 Å away from the defect's site.", "With self-interaction taken out, the study in r²SCAN traps a hole 0.59 eV from the valence-band top, at a charge of +1. Methods can differ by half an eV or more on such a carrier, even on one structure.", "HSE06 often makes so wide a gap too narrow, by a few tenths of an eV or, in the widest, by over 2 eV, so levels may lie further from one edge or both than is given, and one just inside the true gap may be missed."]}, "run_times": {"this_property": ["Our DFT code, r²SCAN single point (36 atoms, 30 k-points): 22 s on 4 vCPUs (AMD EPYC).", "Our DFT code, HSE06 single point with band energies (36 atoms, 18 k-points, bands at 6 k-points): 3.4 min on 16 vCPUs (AMD EPYC).", "Our DFT code, r²SCAN single point with band energies (36 atoms, 72 k-points, bands at 4 k-points): 16 s on 16 vCPUs (AMD EPYC).", "Our DFT code, r²SCAN DFPT Γ-point phonons, permittivity and Born charges with their ground state (36 atoms, 30 k-points, further k-points of its own for the field's response): 2.4 min on 16 vCPUs (AMD EPYC).", "pydefect, finite-size charge corrections, 29 runs: 2 to 4 s each on 4 vCPUs, summing to 68 s.", "Its runs, timed or not, include those on the perfect crystal, and the semilocal search for the defect's structures."]}}